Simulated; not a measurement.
{"formula": "Bi9I2", "space_group": "P2_1/m", "property": "orbital make-up of the electronic states", "method": {"name": "r²SCAN+rVV10, with Löwdin's projections of the states", "program": "our DFT code", "known_error": "In our tests on 61 crystals, our DFT code and VASP agreed within 0.05 eV on a centre and 1 point on a share nine times in ten, but another choice of orbitals often changes a share by 10 to 60% of itself, and typically moves a centre by 0.1 eV, or by 0.3 for an early metal's d and 0.7 for a metal's p."}, "notes": ["Our DFT code projects the states on free atoms' orbitals, made orthogonal by Löwdin's method, and our own script averages over energy, so counts and shares are approximate.", "A shell's centre is the mean energy of the middle 80% of its filled states, over all its element's atoms, and its marks are the means around their 10% and 90% points. Its count includes its share of the bonds, so a formally empty shell has one too.", "Energies are from the Fermi level, and states are counted down to −17 eV. A shell may have gaps between its marks, so its centre is a mean and needn't be a level. Weight in a distant band can pull a mark far out, and the centre too.", "Densities of states are of both spins, and are converged to about 5%, except beside narrow peaks and in dips. Those at the Fermi level are averaged over about 0.1 eV, so beside a steep edge they take in its tail.", "The rest of the states lies in shells that aren't named, such as most elements' outer s, or in no orbital, as between the atoms.", "These states are calculated without spin–orbit coupling, which would split Bi 6p and I 5p."], "values": {"filled_shells": {"Bi 6s": {"electrons_per_atom": 1.9, "centre_eV": -10.47, "lower_mark_eV": -12.4, "upper_mark_eV": -6.4}, "Bi 6p": {"electrons_per_atom": 3.0, "centre_eV": -2.26, "lower_mark_eV": null, "upper_mark_eV": -0.6}, "I 5p": {"electrons_per_atom": 5.3, "centre_eV": -2.56, "lower_mark_eV": -4.1, "upper_mark_eV": -1.0}}, "states_at_the_fermi_level_per_eV_per_atom": 0.26, "mean_states_per_eV_per_atom_in_ranges_from_the_fermi_level": {"−1.5 to 0 eV": 0.72, "−0.3 to 0 eV": 0.37, "0 to 0.3 eV": 0.2, "0 to 1.5 eV": 0.18}, "shares_at_the_fermi_level_percent": {"Bi 6p": 80, "Bi 6s": 9, "I 5p": 9, "the rest": 2}, "states_at_the_fermi_level_per_eV_per_atom_of_its_element": {"Bi 6s": 0.03, "Bi 6p": 0.25, "I 5p": 0.13}}, "structure": {"cell": {"a": 13.35, "b": 4.41, "c": 15.326, "beta": 115.21}, "sites": [["Bi", "2e", 0.0043, 0.25, 0.3328], ["Bi", "2e", 0.1153, 0.25, 0.8104], ["Bi", "2e", 0.1998, 0.25, 0.2815], ["Bi", "2e", 0.3062, 0.25, 0.7515], ["Bi", "2e", 0.3766, 0.25, 0.1604], ["Bi", "2e", 0.5725, 0.25, 0.1062], ["Bi", "2e", 0.6824, 0.25, 0.5714], ["Bi", "2e", 0.7421, 0.25, 0.9826], ["Bi", "2e", 0.9389, 0.25, 0.9292], ["I", "2e", 0.4851, 0.25, 0.6267], ["I", "2e", 0.8369, 0.25, 0.4653]], "relaxed_in": "r²SCAN+rVV10", "starting_structure": "a measured one from the Crystallography Open Database"}, "ground_state": {"method": "r²SCAN+rVV10", "program": "our DFT code", "energy_above_hull_meV_per_atom": 12, "magnetic_order": "none"}, "notes_on_the_results": {"notes": ["Part of Bi 6p lies far down, among the s bands, which pull its lower mark down to −6.7 eV, so that isn't given as a value.", "Within 1.5 eV of the Fermi level the density of states, per eV and atom and averaged over about 0.1 eV, is highest (0.95) at −1.35 eV. Within 1.5 eV of the Fermi level it is lowest (0.012) at +0.85 eV."]}, "run_times": {"this_property": ["Our DFT code, r²SCAN+rVV10 single point with density of states (22 atoms, 72 k-points, 450-point k-mesh for the density of states): 3.5 min on 16 vCPUs (AMD EPYC)."]}}